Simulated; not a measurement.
{"material": "amorphous Hf₀.₈Sc₀.₂O₁.₉ on GaN", "family": "amorphous insulators on GaN and silicon carbide", "design": {"channel": "GaN", "host": "Hf", "guest": "Sc", "share": 0.2, "nitrogen": 0}, "what": "one periodic stack of amorphous Hf₀.₈Sc₀.₂O₁.₉ and GaN(0001), with two interfaces", "formula": "Ga120Hf32Sc8H18N120O85", "method": "Quenched from the melt with the learned potential PET-MAD, and partly relaxed in r²SCAN with the channel's inner planes held. The barriers use this stack's line-up, HSE06 edges for the channel, and dielectric-dependent PBE0 edges for the vibrating glass. The channel is two mirrored halves, whose backs are capped with hydrogen and face each other across a gap.", "check_against_measurements": {"summary": "Barriers for holes were compared with 18 photoemission values from three groups, mostly of simple oxides on GaN. A change of insulator within one group's values was 0.63 eV off, against 1.03 eV for predicting no change, but among the metal oxides alone it was hardly better than predicting no change. Barriers for electrons failed the same check (1.6 eV off, no better than no change), and oxynitrides, the interface's own dipole and the other properties are unchecked.", "properties": {"barrier for holes": {"bar": "missed, with an error in a change of 0.63 eV, where 0.5 was allowed and predicting no change gives 1.03", "least_change_taken_as_resolved": "0.65 eV"}}, "failed": {"barrier for electrons": "an error in a change of 1.63 eV, against a bar of 0.50 and 1.60 for predicting no change"}}, "known_limit": "Against 12 measured cases on GaN and SiC, ten of this method's conduction edges were within about 0.8 eV, as often high as low. MgO's was about 3 eV too low, and that of an oxide of Al and Ti 1.5 eV too high. So a change in the barrier for electrons between insulators was no better than predicting none.", "caveats": ["By our own rule, a cell is partly crystallised if its cations' strongest Bragg peak is over half a perfect crystal's. Glassy ones have 0.15 to 0.4 of it, and some lie between.", "The hybrid's gaps of these glasses can miss those of real films by about 2 eV either way. Silica's is 9.9 eV against a measured 8.9 (Afanas'ev and Stesmans, 2000), and MgO's barriers on GaN are 2.3 eV for holes and 0.1 for electrons, against a measured 1.2 and 2.8 (Supardan and colleagues, 2019)."], "against_photoemission": "This very pair wasn't compared. In the check's HfO₂ on GaN, the barrier for holes is 0.31 eV above the median of 2 series of measurements (whose values span 1.3 eV). This design may miss by another amount.", "quench_ps": 13.8, "partly_crystallised": false, "strongest_bragg_peak_of_the_cations": 0.202, "barriers_ev": {"electrons": 2.297, "holes": 0.784}, "r2scan_gap_at_one_k_point_ev": 2.332, "largest_force_left_ev_angstrom": 0.109, "structure_from_learned_potential": {"lattice_angstrom": [[9.567, 5.524, 0.0], [-9.567, 5.524, 0.0], [0.0, 0.0, 46.672]], "sites_fractional": [["Ga", 0.0039, 0.4999, 0.6004], ["Ga", 0.1681, 0.834, 0.6007], ["Ga", 0.9995, 0.003, 0.5991], ["Ga", 0.1578, 0.3295, 0.6021], ["Ga", 0.336, 0.6678, 0.6021], ["Ga", 0.3301, 0.1697, 0.6011], ["Ga", 0.4957, 0.5026, 0.5992], ["Ga", 0.6686, 0.8308, 0.6028], ["Ga", 0.5012, 0.002, 0.5988], ["Ga", 0.662, 0.3324, 0.6006], ["Ga", 0.8395, 0.668, 0.6008], ["Ga", 0.8278, 0.1699, 0.601], ["N", 0.1697, 0.6676, 0.5871], ["N", 0.3328, 0.0035, 0.5877], ["N", 0.1654, 0.1692, 0.5866], ["N", 0.3252, 0.4976, 0.5878], ["N", 0.5034, 0.8334, 0.5876], ["N", 0.4973, 0.3353, 0.5871], ["N", 0.6695, 0.6658, 0.5875], ["N", 0.8293, 0.0019, 0.5883], ["N", 0.6639, 0.1692, 0.5861], ["N", 0.8332, 0.4975, 0.5883], ["N", 0.003, 0.8365, 0.5866], ["N", 0.9958, 0.3316, 0.5867], ["Ga", 0.1675, 0.6667, 0.5455], ["Ga", 0.3328, 0.0006, 0.5455], ["Ga", 0.1669, 0.1676, 0.5452], ["Ga", 0.3313, 0.4995, 0.5457], ["Ga", 0.5007, 0.8327, 0.5457], ["Ga", 0.4996, 0.3333, 0.5453], ["Ga", 0.6675, 0.667, 0.5456], ["Ga", 0.832, 0.0001, 0.5459], ["Ga", 0.6668, 0.1674, 0.5449], ["Ga", 0.8333, 0.4995, 0.5458], ["Ga", 0.0007, 0.8337, 0.5451], ["Ga", 0.9997, 0.333, 0.5453], ["N", 0.0, 0.5, 0.5318], ["N", 0.1667, 0.8333, 0.5318], ["N", 0.0, 0.0, 0.5318], ["N", 0.1667, 0.3333, 0.5318], ["N", 0.3333, 0.6667, 0.5318], ["N", 0.3333, 0.1667, 0.5318], ["N", 0.5, 0.5, 0.5318], ["N", 0.6667, 0.8333, 0.5318], ["N", 0.5, 0.0, 0.5318], ["N", 0.6667, 0.3333, 0.5318], ["N", 0.8333, 0.6667, 0.5318], ["N", 0.8333, 0.1667, 0.5318], ["Ga", 0.0, 0.5, 0.4899], ["Ga", 0.1667, 0.8333, 0.4899], ["Ga", 0.0, 0.0, 0.4899], ["Ga", 0.1667, 0.3333, 0.4899], ["Ga", 0.3333, 0.6667, 0.4899], ["Ga", 0.3333, 0.1667, 0.4899], ["Ga", 0.5, 0.5, 0.4899], ["Ga", 0.6667, 0.8333, 0.4899], ["Ga", 0.5, 0.0, 0.4899], ["Ga", 0.6667, 0.3333, 0.4899], ["Ga", 0.8333, 0.6667, 0.4899], ["Ga", 0.8333, 0.1667, 0.4899], ["N", 0.1667, 0.6667, 0.4761], ["N", 0.3333, 1.0, 0.4761], ["N", 0.1667, 0.1667, 0.4761], ["N", 0.3333, 0.5, 0.4761], ["N", 0.5, 0.8333, 0.4761], ["N", 0.5, 0.3333, 0.4761], ["N", 0.6667, 0.6667, 0.4761], ["N", 0.8333, 1.0, 0.4761], ["N", 0.6667, 0.1667, 0.4761], ["N", 0.8333, 0.5, 0.4761], ["N", 0.0, 0.8333, 0.4761], ["N", 1.0, 0.3333, 0.4761], ["Ga", 0.1667, 0.6667, 0.4342], ["Ga", 0.3333, 1.0, 0.4342], ["Ga", 0.1667, 0.1667, 0.4342], ["Ga", 0.3333, 0.5, 0.4342], ["Ga", 0.5, 0.8333, 0.4342], ["Ga", 0.5, 0.3333, 0.4342], ["Ga", 0.6667, 0.6667, 0.4342], ["Ga", 0.8333, 1.0, 0.4342], ["Ga", 0.6667, 0.1667, 0.4342], ["Ga", 0.8333, 0.5, 0.4342], ["Ga", 0.0, 0.8333, 0.4342], ["Ga", 1.0, 0.3333, 0.4342], ["N", 0.0, 0.5, 0.4205], ["N", 0.1667, 0.8333, 0.4205], ["N", 0.0, 0.0, 0.4205], ["N", 0.1667, 0.3333, 0.4205], ["N", 0.3333, 0.6667, 0.4205], ["N", 0.3333, 0.1667, 0.4205], ["N", 0.5, 0.5, 0.4205], ["N", 0.6667, 0.8333, 0.4205], ["N", 0.5, 0.0, 0.4205], ["N", 0.6667, 0.3333, 0.4205], ["N", 0.8333, 0.6667, 0.4205], ["N", 0.8333, 0.1667, 0.4205], ["Ga", 0.0, 0.5, 0.3786], ["Ga", 0.1667, 0.8333, 0.3786], ["Ga", 0.0, 0.0, 0.3786], ["Ga", 0.1667, 0.3333, 0.3786], ["Ga", 0.3333, 0.6667, 0.3786], ["Ga", 0.3333, 0.1667, 0.3786], ["Ga", 0.5, 0.5, 0.3786], ["Ga", 0.6667, 0.8333, 0.3786], ["Ga", 0.5, 0.0, 0.3786], ["Ga", 0.6667, 0.3333, 0.3786], ["Ga", 0.8333, 0.6667, 0.3786], ["Ga", 0.8333, 0.1667, 0.3786], ["N", 0.1667, 0.6667, 0.3649], ["N", 0.3333, 1.0, 0.3649], ["N", 0.1667, 0.1667, 0.3649], ["N", 0.3333, 0.5, 0.3649], ["N", 0.5, 0.8333, 0.3649], ["N", 0.5, 0.3333, 0.3649], ["N", 0.6667, 0.6667, 0.3649], ["N", 0.8333, 1.0, 0.3649], ["N", 0.6667, 0.1667, 0.3649], ["N", 0.8333, 0.5, 0.3649], ["N", 0.0, 0.8333, 0.3649], ["N", 1.0, 0.3333, 0.3649], ["H", 0.3333, 1.0, 0.343], ["H", 0.1667, 0.1667, 0.343], ["H", 0.3333, 0.5, 0.343], ["H", 0.5, 0.8333, 0.343], ["H", 0.6667, 0.6667, 0.343], ["H", 0.6667, 0.1667, 0.343], ["H", 0.8333, 0.5, 0.343], ["H", 0.0, 0.8333, 0.343], ["H", 1.0, 0.3333, 0.343], ["Ga", 0.9981, 0.4989, 0.9993], ["Ga", 0.1638, 0.831, 0.9993], ["Ga", 0.0014, 0.9978, 0.0014], ["Ga", 0.165, 0.3291, 0.0001], ["Ga", 0.3263, 0.6581, 0.9997], ["Ga", 0.3317, 0.1624, 0.0004], ["Ga", 0.4995, 0.4974, 0.9982], ["Ga", 0.6655, 0.8293, 0.0027], ["Ga", 0.495, 0.9949, 1.0], ["Ga", 0.6623, 0.3335, 0.9962], ["Ga", 0.8308, 0.6627, 0.9992], ["Ga", 0.832, 0.1653, 0.0074], ["N", 0.1646, 0.664, 0.0136], ["N", 0.3315, 0.9949, 0.0142], ["N", 0.1667, 0.1653, 0.0142], ["N", 0.3327, 0.4965, 0.0133], ["N", 0.4953, 0.8284, 0.0133], ["N", 0.4984, 0.3302, 0.0131], ["N", 0.6659, 0.6632, 0.0141], ["N", 0.833, 0.9987, 0.0147], ["N", 0.6629, 0.1653, 0.0122], ["N", 0.8289, 0.4941, 0.0125], ["N", 0.9964, 0.8284, 0.0143], ["N", 0.9981, 0.3329, 0.0143], ["Ga", 0.1668, 0.667, 0.0554], ["Ga", 0.3324, 0.9989, 0.0557], ["Ga", 0.1674, 0.1669, 0.0558], ["Ga", 0.3343, 0.5, 0.0552], ["Ga", 0.4985, 0.8324, 0.0556], ["Ga", 0.5, 0.3334, 0.0549], ["Ga", 0.6667, 0.665, 0.0557], ["Ga", 0.8338, 0.9986, 0.057], ["Ga", 0.6642, 0.1673, 0.0558], ["Ga", 0.8324, 0.499, 0.0548], ["Ga", 0.9995, 0.8319, 0.0557], ["Ga", 0.0018, 0.3355, 0.0565], ["N", 0.0, 0.5, 0.0694], ["N", 0.1667, 0.8333, 0.0694], ["N", 0.0, 0.0, 0.0694], ["N", 0.1667, 0.3333, 0.0694], ["N", 0.3333, 0.6667, 0.0694], ["N", 0.3333, 0.1667, 0.0694], ["N", 0.5, 0.5, 0.0694], ["N", 0.6667, 0.8333, 0.0694], ["N", 0.5, 0.0, 0.0694], ["N", 0.6667, 0.3333, 0.0694], ["N", 0.8333, 0.6667, 0.0694], ["N", 0.8333, 0.1667, 0.0694], ["Ga", 0.0, 0.5, 0.1113], ["Ga", 0.1667, 0.8333, 0.1113], ["Ga", 0.0, 0.0, 0.1113], ["Ga", 0.1667, 0.3333, 0.1113], ["Ga", 0.3333, 0.6667, 0.1113], ["Ga", 0.3333, 0.1667, 0.1113], ["Ga", 0.5, 0.5, 0.1113], ["Ga", 0.6667, 0.8333, 0.1113], ["Ga", 0.5, 0.0, 0.1113], ["Ga", 0.6667, 0.3333, 0.1113], ["Ga", 0.8333, 0.6667, 0.1113], ["Ga", 0.8333, 0.1667, 0.1113], ["N", 0.1667, 0.6667, 0.125], ["N", 0.3333, 1.0, 0.125], ["N", 0.1667, 0.1667, 0.125], ["N", 0.3333, 0.5, 0.125], ["N", 0.5, 0.8333, 0.125], ["N", 0.5, 0.3333, 0.125], ["N", 0.6667, 0.6667, 0.125], ["N", 0.8333, 1.0, 0.125], ["N", 0.6667, 0.1667, 0.125], ["N", 0.8333, 0.5, 0.125], ["N", 0.0, 0.8333, 0.125], ["N", 1.0, 0.3333, 0.125], ["Ga", 0.1667, 0.6667, 0.1669], ["Ga", 0.3333, 1.0, 0.1669], ["Ga", 0.1667, 0.1667, 0.1669], ["Ga", 0.3333, 0.5, 0.1669], ["Ga", 0.5, 0.8333, 0.1669], ["Ga", 0.5, 0.3333, 0.1669], ["Ga", 0.6667, 0.6667, 0.1669], ["Ga", 0.8333, 1.0, 0.1669], ["Ga", 0.6667, 0.1667, 0.1669], ["Ga", 0.8333, 0.5, 0.1669], ["Ga", 0.0, 0.8333, 0.1669], ["Ga", 1.0, 0.3333, 0.1669], ["N", 0.0, 0.5, 0.1807], ["N", 0.1667, 0.8333, 0.1807], ["N", 0.0, 0.0, 0.1807], ["N", 0.1667, 0.3333, 0.1807], ["N", 0.3333, 0.6667, 0.1807], ["N", 0.3333, 0.1667, 0.1807], ["N", 0.5, 0.5, 0.1807], ["N", 0.6667, 0.8333, 0.1807], ["N", 0.5, 0.0, 0.1807], ["N", 0.6667, 0.3333, 0.1807], ["N", 0.8333, 0.6667, 0.1807], ["N", 0.8333, 0.1667, 0.1807], ["Ga", 0.0, 0.5, 0.2226], ["Ga", 0.1667, 0.8333, 0.2226], ["Ga", 0.0, 0.0, 0.2226], ["Ga", 0.1667, 0.3333, 0.2226], ["Ga", 0.3333, 0.6667, 0.2226], ["Ga", 0.3333, 0.1667, 0.2226], ["Ga", 0.5, 0.5, 0.2226], ["Ga", 0.6667, 0.8333, 0.2226], ["Ga", 0.5, 0.0, 0.2226], ["Ga", 0.6667, 0.3333, 0.2226], ["Ga", 0.8333, 0.6667, 0.2226], ["Ga", 0.8333, 0.1667, 0.2226], ["N", 0.1667, 0.6667, 0.2363], ["N", 0.3333, 1.0, 0.2363], ["N", 0.1667, 0.1667, 0.2363], ["N", 0.3333, 0.5, 0.2363], ["N", 0.5, 0.8333, 0.2363], ["N", 0.5, 0.3333, 0.2363], ["N", 0.6667, 0.6667, 0.2363], ["N", 0.8333, 1.0, 0.2363], ["N", 0.6667, 0.1667, 0.2363], ["N", 0.8333, 0.5, 0.2363], ["N", 0.0, 0.8333, 0.2363], ["N", 1.0, 0.3333, 0.2363], ["H", 0.3333, 1.0, 0.2582], ["H", 0.1667, 0.1667, 0.2582], ["H", 0.3333, 0.5, 0.2582], ["H", 0.5, 0.8333, 0.2582], ["H", 0.6667, 0.6667, 0.2582], ["H", 0.6667, 0.1667, 0.2582], ["H", 0.8333, 0.5, 0.2582], ["H", 0.0, 0.8333, 0.2582], ["H", 1.0, 0.3333, 0.2582], ["Hf", 0.998, 0.6716, 0.9353], ["Hf", 0.0952, 0.6457, 0.7589], ["O", 0.0161, 0.5344, 0.7961], ["O", 0.3347, 0.0744, 0.7485], ["O", 0.1327, 0.5487, 0.854], ["O", 0.8052, 0.2059, 0.6396], ["O", 0.8291, 0.6518, 0.9594], ["O", 0.6145, 0.5554, 0.6854], ["O", 0.5001, 0.9866, 0.9591], ["O", 0.169, 0.3855, 0.7986], ["Hf", 0.3988, 0.0246, 0.8718], ["Hf", 0.1565, 0.0187, 0.9342], ["O", 0.7804, 0.291, 0.7947], ["O", 0.0158, 0.516, 0.9599], ["O", 0.7805, 0.6774, 0.7398], ["O", 0.8001, 0.8905, 0.6998], ["O", 0.8027, 0.3531, 0.849], ["O", 0.33, 0.6559, 0.9587], ["O", 0.6228, 0.3153, 0.6406], ["Hf", 0.4987, 0.3709, 0.6633], ["O", 0.9003, 0.4585, 0.6853], ["Hf", 0.9358, 0.8044, 0.8334], ["O", 0.9979, 0.8388, 0.9167], ["O", 0.7813, 0.7887, 0.8564], ["O", 0.4945, 0.7753, 0.9023], ["O", 0.3342, 0.2766, 0.692], ["Hf", 0.6202, 0.1646, 0.6685], ["O", 0.5351, 0.9706, 0.7417], ["O", 0.9956, 0.9801, 0.8084], ["Sc", 0.8341, 0.8497, 0.9375], ["Hf", 0.4878, 0.1462, 0.9339], ["O", 0.5939, 0.3071, 0.6962], ["O", 0.0349, 0.5034, 0.64], ["O", 0.357, 0.5554, 0.6965], ["O", 0.2724, 0.4699, 0.9027], ["O", 0.1551, 0.1695, 0.9106], ["Hf", 0.9443, 0.4793, 0.8784], ["O", 0.8328, 0.9901, 0.913], ["O", 0.3831, 0.6968, 0.6415], ["O", 0.6819, 0.6866, 0.9172], ["Hf", 0.1335, 0.2106, 0.8194], ["O", 0.133, 0.8036, 0.7926], ["O", 0.6889, 0.8018, 0.6418], ["O", 0.3262, 0.8237, 0.8607], ["O", 0.109, 0.8305, 0.7398], ["Sc", 0.8691, 0.8404, 0.6616], ["O", 0.3402, 0.3693, 0.8355], ["O", 0.8285, 0.6684, 0.8008], ["Hf", 0.9489, 0.1513, 0.8898], ["O", 0.6859, 0.8563, 0.7546], ["O", 0.0754, 0.2709, 0.6937], ["O", 0.8346, 0.5213, 0.9079], ["Hf", 0.367, 0.8486, 0.6637], ["O", 0.1075, 0.2117, 0.8607], ["O", 0.0024, 0.9926, 0.7553], ["O", 0.0028, 0.0077, 0.6386], ["O", 0.1414, 0.3356, 0.9621], ["Sc", 0.6541, 0.5817, 0.7746], ["Hf", 0.52, 0.6688, 0.6701], ["Hf", 0.3227, 0.3192, 0.885], ["O", 0.5336, 0.4918, 0.8845], ["O", 0.4364, 0.0281, 0.6893], ["Hf", 0.1703, 0.7257, 0.8306], ["O", 0.7665, 0.1604, 0.693], ["O", 0.0675, 0.9851, 0.6898], ["O", 0.8541, 0.1346, 0.7508], ["Hf", 0.0285, 0.6558, 0.6657], ["O", 0.311, 0.3329, 0.7458], ["O", 0.3034, 0.0002, 0.9114], ["Sc", 0.9682, 0.331, 0.777], ["O", 0.4547, 0.2954, 0.9161], ["O", 0.3043, 0.7467, 0.7506], ["O", 0.437, 0.6383, 0.8529], ["O", 0.9096, 0.702, 0.6925], ["O", 0.3235, 0.1244, 0.962], ["O", 0.1205, 0.62, 0.9084], ["Hf", 0.1577, 0.9791, 0.7752], ["Hf", 0.1391, 0.4608, 0.9341], ["O", 0.323, 0.7124, 0.8066], ["Hf", 0.8383, 0.9995, 0.7806], ["Hf", 0.7661, 0.5129, 0.7148], ["Hf", 0.2228, 0.4105, 0.721], ["O", 0.1062, 0.2932, 0.6408], ["O", 0.4761, 0.5065, 0.6387], ["Hf", 0.5024, 0.8169, 0.9429], ["O", 0.9447, 0.6216, 0.8458], ["O", 0.5112, 0.0119, 0.6384], ["Hf", 0.4276, 0.2628, 0.7296], ["O", 0.8945, 0.6902, 0.639], ["O", 0.5005, 0.625, 0.786], ["Sc", 0.2991, 0.6492, 0.8811], ["O", 0.2685, 0.1511, 0.8005], ["O", 0.6675, 0.8393, 0.9632], ["O", 0.0004, 0.9922, 0.9627], ["O", 0.3207, 0.1989, 0.6406], ["Hf", 0.6257, 0.4854, 0.9281], ["O", 0.5245, 0.1163, 0.8343], ["O", 0.3584, 0.1796, 0.8629], ["O", 0.9324, 0.1756, 0.8065], ["Hf", 0.7202, 0.1447, 0.8273], ["Hf", 0.8181, 0.4733, 0.8136], ["Sc", 0.4464, 0.2567, 0.8241], ["Hf", 0.6982, 0.9856, 0.7196], ["Hf", 0.3499, 0.5477, 0.8148], ["O", 0.1115, 0.4641, 0.7458], ["Hf", 0.9579, 0.3249, 0.6667], ["O", 0.9044, 0.5234, 0.7425], ["O", 0.6589, 0.9679, 0.8025], ["O", 0.192, 0.8142, 0.6395], ["Sc", 0.3359, 0.9073, 0.7262], ["O", 0.8074, 0.1088, 0.8605], ["O", 0.5601, 0.1057, 0.8983], ["Hf", 0.941, 0.8542, 0.7226], ["O", 0.6018, 0.4178, 0.7458], ["O", 0.5212, 0.5022, 0.9599], ["O", 0.5328, 0.8462, 0.6881], ["O", 0.9758, 0.3374, 0.9046], ["Hf", 0.6072, 0.6951, 0.8787], ["O", 0.1434, 0.8266, 0.9605], ["O", 0.2055, 0.748, 0.6916], ["O", 0.6143, 0.4204, 0.8066], ["Hf", 0.1493, 0.1588, 0.6661], ["O", 0.6403, 0.3194, 0.9564], ["O", 0.1356, 0.882, 0.8457], ["Sc", 0.495, 0.8209, 0.7738]]}, "structure_after_r2scan": {"lattice_angstrom": [[9.567, 5.524, 0.0], [-9.567, 5.524, 0.0], [0.0, 0.0, 46.672]], "sites_fractional": [["Ga", 0.006, 0.5017, 0.6008], ["Ga", 0.1699, 0.8353, 0.601], ["Ga", 0.0019, 0.0047, 0.5996], ["Ga", 0.1595, 0.331, 0.6024], ["Ga", 0.3382, 0.6696, 0.6027], ["Ga", 0.332, 0.1719, 0.6016], ["Ga", 0.498, 0.5042, 0.5997], ["Ga", 0.6709, 0.8329, 0.6032], ["Ga", 0.503, 0.0035, 0.5992], ["Ga", 0.6638, 0.3339, 0.601], ["Ga", 0.8415, 0.6699, 0.6013], ["Ga", 0.83, 0.1722, 0.6013], ["N", 0.172, 0.6691, 0.5874], ["N", 0.3346, 0.0053, 0.5879], ["N", 0.1674, 0.1709, 0.5868], ["N", 0.3276, 0.4994, 0.5881], ["N", 0.5052, 0.835, 0.5879], ["N", 0.4993, 0.337, 0.5873], ["N", 0.6715, 0.6677, 0.5877], ["N", 0.8316, 0.0039, 0.5885], ["N", 0.6657, 0.1708, 0.5863], ["N", 0.8351, 0.4993, 0.5885], ["N", 0.0049, 0.8381, 0.5868], ["N", 0.9977, 0.3335, 0.5868], ["Ga", 0.1679, 0.6669, 0.5457], ["Ga", 0.333, 0.0009, 0.5458], ["Ga", 0.1671, 0.1678, 0.5455], ["Ga", 0.3314, 0.4997, 0.546], ["Ga", 0.5009, 0.833, 0.546], ["Ga", 0.4998, 0.3335, 0.5456], ["Ga", 0.6678, 0.6672, 0.5458], ["Ga", 0.8323, 0.0004, 0.5461], ["Ga", 0.667, 0.1675, 0.5451], ["Ga", 0.8336, 0.4997, 0.5461], ["Ga", 0.0009, 0.834, 0.5454], ["Ga", 0.9999, 0.3332, 0.5455], ["N", 0.0, 0.5, 0.5318], ["N", 0.1667, 0.8333, 0.5318], ["N", 0.0, 0.0, 0.5318], ["N", 0.1667, 0.3333, 0.5318], ["N", 0.3333, 0.6667, 0.5318], ["N", 0.3333, 0.1667, 0.5318], ["N", 0.5, 0.5, 0.5318], ["N", 0.6667, 0.8333, 0.5318], ["N", 0.5, 0.0, 0.5318], ["N", 0.6667, 0.3333, 0.5318], ["N", 0.8333, 0.6667, 0.5318], ["N", 0.8333, 0.1667, 0.5318], ["Ga", 0.0, 0.5, 0.4899], ["Ga", 0.1667, 0.8333, 0.4899], ["Ga", 0.0, 0.0, 0.4899], ["Ga", 0.1667, 0.3333, 0.4899], ["Ga", 0.3333, 0.6667, 0.4899], ["Ga", 0.3333, 0.1667, 0.4899], ["Ga", 0.5, 0.5, 0.4899], ["Ga", 0.6667, 0.8333, 0.4899], ["Ga", 0.5, 0.0, 0.4899], ["Ga", 0.6667, 0.3333, 0.4899], ["Ga", 0.8333, 0.6667, 0.4899], ["Ga", 0.8333, 0.1667, 0.4899], ["N", 0.1667, 0.6667, 0.4761], ["N", 0.3333, 1.0, 0.4761], ["N", 0.1667, 0.1667, 0.4761], ["N", 0.3333, 0.5, 0.4761], ["N", 0.5, 0.8333, 0.4761], ["N", 0.5, 0.3333, 0.4761], ["N", 0.6667, 0.6667, 0.4761], ["N", 0.8333, 1.0, 0.4761], ["N", 0.6667, 0.1667, 0.4761], ["N", 0.8333, 0.5, 0.4761], ["N", 0.0, 0.8333, 0.4761], ["N", 1.0, 0.3333, 0.4761], ["Ga", 0.1667, 0.6667, 0.4342], ["Ga", 0.3333, 1.0, 0.4342], ["Ga", 0.1667, 0.1667, 0.4342], ["Ga", 0.3333, 0.5, 0.4342], ["Ga", 0.5, 0.8333, 0.4342], ["Ga", 0.5, 0.3333, 0.4342], ["Ga", 0.6667, 0.6667, 0.4342], ["Ga", 0.8333, 1.0, 0.4342], ["Ga", 0.6667, 0.1667, 0.4342], ["Ga", 0.8333, 0.5, 0.4342], ["Ga", 0.0, 0.8333, 0.4342], ["Ga", 1.0, 0.3333, 0.4342], ["N", 0.0, 0.5, 0.4205], ["N", 0.1667, 0.8333, 0.4205], ["N", 0.0, 0.0, 0.4205], ["N", 0.1667, 0.3333, 0.4205], ["N", 0.3333, 0.6667, 0.4205], ["N", 0.3333, 0.1667, 0.4205], ["N", 0.5, 0.5, 0.4205], ["N", 0.6667, 0.8333, 0.4205], ["N", 0.5, 0.0, 0.4205], ["N", 0.6667, 0.3333, 0.4205], ["N", 0.8333, 0.6667, 0.4205], ["N", 0.8333, 0.1667, 0.4205], ["Ga", 0.0, 0.5, 0.3786], ["Ga", 0.1667, 0.8333, 0.3786], ["Ga", 0.0, 0.0, 0.3786], ["Ga", 0.1667, 0.3333, 0.3786], ["Ga", 0.3333, 0.6667, 0.3786], ["Ga", 0.3333, 0.1667, 0.3786], ["Ga", 0.5, 0.5, 0.3786], ["Ga", 0.6667, 0.8333, 0.3786], ["Ga", 0.5, 0.0, 0.3786], ["Ga", 0.6667, 0.3333, 0.3786], ["Ga", 0.8333, 0.6667, 0.3786], ["Ga", 0.8333, 0.1667, 0.3786], ["N", 0.1667, 0.6667, 0.3649], ["N", 0.3333, 1.0, 0.3649], ["N", 0.1667, 0.1667, 0.3649], ["N", 0.3333, 0.5, 0.3649], ["N", 0.5, 0.8333, 0.3649], ["N", 0.5, 0.3333, 0.3649], ["N", 0.6667, 0.6667, 0.3649], ["N", 0.8333, 1.0, 0.3649], ["N", 0.6667, 0.1667, 0.3649], ["N", 0.8333, 0.5, 0.3649], ["N", 0.0, 0.8333, 0.3649], ["N", 1.0, 0.3333, 0.3649], ["H", 0.3333, 1.0, 0.343], ["H", 0.1667, 0.1667, 0.343], ["H", 0.3333, 0.5, 0.343], ["H", 0.5, 0.8333, 0.343], ["H", 0.6667, 0.6667, 0.343], ["H", 0.6667, 0.1667, 0.343], ["H", 0.8333, 0.5, 0.343], ["H", 0.0, 0.8333, 0.343], ["H", 1.0, 0.3333, 0.343], ["Ga", 0.9995, 0.5001, 0.9993], ["Ga", 0.1654, 0.8319, 0.9994], ["Ga", 0.003, 0.9985, 0.0014], ["Ga", 0.1663, 0.3299, 0.9998], ["Ga", 0.3282, 0.6594, 0.9995], ["Ga", 0.3332, 0.1636, 0.0002], ["Ga", 0.5012, 0.4982, 0.9979], ["Ga", 0.6669, 0.8301, 0.0026], ["Ga", 0.4962, 0.9962, 0.9998], ["Ga", 0.6638, 0.3342, 0.9961], ["Ga", 0.8325, 0.6637, 0.9992], ["Ga", 0.8333, 0.166, 0.0069], ["N", 0.1664, 0.6649, 0.0137], ["N", 0.3329, 0.9962, 0.0142], ["N", 0.1682, 0.1663, 0.0142], ["N", 0.3342, 0.4974, 0.0132], ["N", 0.4968, 0.8296, 0.0133], ["N", 0.5, 0.3311, 0.0131], ["N", 0.6674, 0.6641, 0.014], ["N", 0.8343, 0.9996, 0.0147], ["N", 0.6643, 0.1661, 0.0123], ["N", 0.8303, 0.4949, 0.0126], ["N", 0.998, 0.8293, 0.0144], ["N", 0.9994, 0.3337, 0.0142], ["Ga", 0.167, 0.6671, 0.0552], ["Ga", 0.3325, 0.9992, 0.0555], ["Ga", 0.1676, 0.1671, 0.0556], ["Ga", 0.3345, 0.5001, 0.055], ["Ga", 0.4985, 0.8325, 0.0554], ["Ga", 0.5002, 0.3335, 0.0547], ["Ga", 0.6668, 0.665, 0.0555], ["Ga", 0.8339, 0.9987, 0.0567], ["Ga", 0.6643, 0.1674, 0.0555], ["Ga", 0.8325, 0.4991, 0.0547], ["Ga", 0.9996, 0.8318, 0.0556], ["Ga", 0.002, 0.3357, 0.0562], ["N", 0.0, 0.5, 0.0694], ["N", 0.1667, 0.8333, 0.0694], ["N", 0.0, 0.0, 0.0694], ["N", 0.1667, 0.3333, 0.0694], ["N", 0.3333, 0.6667, 0.0694], ["N", 0.3333, 0.1667, 0.0694], ["N", 0.5, 0.5, 0.0694], ["N", 0.6667, 0.8333, 0.0694], ["N", 0.5, 0.0, 0.0694], ["N", 0.6667, 0.3333, 0.0694], ["N", 0.8333, 0.6667, 0.0694], ["N", 0.8333, 0.1667, 0.0694], ["Ga", 0.0, 0.5, 0.1113], ["Ga", 0.1667, 0.8333, 0.1113], ["Ga", 0.0, 0.0, 0.1113], ["Ga", 0.1667, 0.3333, 0.1113], ["Ga", 0.3333, 0.6667, 0.1113], ["Ga", 0.3333, 0.1667, 0.1113], ["Ga", 0.5, 0.5, 0.1113], ["Ga", 0.6667, 0.8333, 0.1113], ["Ga", 0.5, 0.0, 0.1113], ["Ga", 0.6667, 0.3333, 0.1113], ["Ga", 0.8333, 0.6667, 0.1113], ["Ga", 0.8333, 0.1667, 0.1113], ["N", 0.1667, 0.6667, 0.125], ["N", 0.3333, 1.0, 0.125], ["N", 0.1667, 0.1667, 0.125], ["N", 0.3333, 0.5, 0.125], ["N", 0.5, 0.8333, 0.125], ["N", 0.5, 0.3333, 0.125], ["N", 0.6667, 0.6667, 0.125], ["N", 0.8333, 1.0, 0.125], ["N", 0.6667, 0.1667, 0.125], ["N", 0.8333, 0.5, 0.125], ["N", 0.0, 0.8333, 0.125], ["N", 1.0, 0.3333, 0.125], ["Ga", 0.1667, 0.6667, 0.1669], ["Ga", 0.3333, 1.0, 0.1669], ["Ga", 0.1667, 0.1667, 0.1669], ["Ga", 0.3333, 0.5, 0.1669], ["Ga", 0.5, 0.8333, 0.1669], ["Ga", 0.5, 0.3333, 0.1669], ["Ga", 0.6667, 0.6667, 0.1669], ["Ga", 0.8333, 1.0, 0.1669], ["Ga", 0.6667, 0.1667, 0.1669], ["Ga", 0.8333, 0.5, 0.1669], ["Ga", 0.0, 0.8333, 0.1669], ["Ga", 1.0, 0.3333, 0.1669], ["N", 0.0, 0.5, 0.1807], ["N", 0.1667, 0.8333, 0.1807], ["N", 0.0, 0.0, 0.1807], ["N", 0.1667, 0.3333, 0.1807], ["N", 0.3333, 0.6667, 0.1807], ["N", 0.3333, 0.1667, 0.1807], ["N", 0.5, 0.5, 0.1807], ["N", 0.6667, 0.8333, 0.1807], ["N", 0.5, 0.0, 0.1807], ["N", 0.6667, 0.3333, 0.1807], ["N", 0.8333, 0.6667, 0.1807], ["N", 0.8333, 0.1667, 0.1807], ["Ga", 0.0, 0.5, 0.2226], ["Ga", 0.1667, 0.8333, 0.2226], ["Ga", 0.0, 0.0, 0.2226], ["Ga", 0.1667, 0.3333, 0.2226], ["Ga", 0.3333, 0.6667, 0.2226], ["Ga", 0.3333, 0.1667, 0.2226], ["Ga", 0.5, 0.5, 0.2226], ["Ga", 0.6667, 0.8333, 0.2226], ["Ga", 0.5, 0.0, 0.2226], ["Ga", 0.6667, 0.3333, 0.2226], ["Ga", 0.8333, 0.6667, 0.2226], ["Ga", 0.8333, 0.1667, 0.2226], ["N", 0.1667, 0.6667, 0.2363], ["N", 0.3333, 1.0, 0.2363], ["N", 0.1667, 0.1667, 0.2363], ["N", 0.3333, 0.5, 0.2363], ["N", 0.5, 0.8333, 0.2363], ["N", 0.5, 0.3333, 0.2363], ["N", 0.6667, 0.6667, 0.2363], ["N", 0.8333, 1.0, 0.2363], ["N", 0.6667, 0.1667, 0.2363], ["N", 0.8333, 0.5, 0.2363], ["N", 0.0, 0.8333, 0.2363], ["N", 1.0, 0.3333, 0.2363], ["H", 0.3333, 1.0, 0.2582], ["H", 0.1667, 0.1667, 0.2582], ["H", 0.3333, 0.5, 0.2582], ["H", 0.5, 0.8333, 0.2582], ["H", 0.6667, 0.6667, 0.2582], ["H", 0.6667, 0.1667, 0.2582], ["H", 0.8333, 0.5, 0.2582], ["H", 0.0, 0.8333, 0.2582], ["H", 1.0, 0.3333, 0.2582], ["Hf", 0.0028, 0.6752, 0.9353], ["Hf", 0.0995, 0.6524, 0.7597], ["O", 0.0231, 0.5415, 0.7969], ["O", 0.3375, 0.0802, 0.7487], ["O", 0.1377, 0.5519, 0.8545], ["O", 0.8074, 0.2086, 0.6397], ["O", 0.8329, 0.6538, 0.9595], ["O", 0.62, 0.5604, 0.6856], ["O", 0.5019, 0.9893, 0.9592], ["O", 0.1753, 0.3911, 0.7989], ["Hf", 0.3946, 0.0248, 0.8713], ["Hf", 0.1586, 0.0238, 0.934], ["O", 0.7876, 0.2986, 0.7956], ["O", 0.019, 0.5187, 0.9601], ["O", 0.7852, 0.6817, 0.7405], ["O", 0.7998, 0.8906, 0.7002], ["O", 0.8071, 0.3594, 0.8498], ["O", 0.334, 0.6593, 0.9587], ["O", 0.6242, 0.3175, 0.6408], ["Hf", 0.5019, 0.3746, 0.664], ["O", 0.9012, 0.4615, 0.6858], ["Hf", 0.9463, 0.812, 0.8345], ["O", 0.0008, 0.8417, 0.9171], ["O", 0.7903, 0.7943, 0.8573], ["O", 0.4997, 0.7776, 0.9027], ["O", 0.3364, 0.2817, 0.6925], ["Hf", 0.6216, 0.167, 0.6691], ["O", 0.5391, 0.9748, 0.7421], ["O", 0.0027, 0.9864, 0.8093], ["Sc", 0.8372, 0.8528, 0.9374], ["Hf", 0.4892, 0.1484, 0.9334], ["O", 0.5957, 0.3102, 0.6966], ["O", 0.0354, 0.5057, 0.6403], ["O", 0.3619, 0.5585, 0.697], ["O", 0.2786, 0.4748, 0.9033], ["O", 0.1581, 0.1737, 0.9106], ["Hf", 0.9499, 0.4841, 0.8787], ["O", 0.838, 0.9949, 0.9133], ["O", 0.3855, 0.6992, 0.6419], ["O", 0.6857, 0.689, 0.9174], ["Hf", 0.1391, 0.2166, 0.8197], ["O", 0.1403, 0.8118, 0.7935], ["O", 0.693, 0.8066, 0.642], ["O", 0.3345, 0.8261, 0.8607], ["O", 0.1118, 0.8356, 0.7405], ["Sc", 0.8727, 0.8442, 0.6622], ["O", 0.3468, 0.3751, 0.8358], ["O", 0.8373, 0.6765, 0.8018], ["Hf", 0.9547, 0.1568, 0.8901], ["O", 0.691, 0.862, 0.7554], ["O", 0.0791, 0.2764, 0.694], ["O", 0.8393, 0.5253, 0.9083], ["Hf", 0.3685, 0.8511, 0.6642], ["O", 0.1135, 0.2201, 0.8609], ["O", 0.0057, 0.9973, 0.7559], ["O", 0.0076, 0.0107, 0.6389], ["O", 0.1435, 0.3363, 0.9619], ["Sc", 0.6607, 0.5872, 0.7753], ["Hf", 0.5248, 0.6739, 0.6708], ["Hf", 0.3279, 0.3245, 0.885], ["O", 0.5404, 0.4955, 0.8841], ["O", 0.4382, 0.0302, 0.6897], ["Hf", 0.1777, 0.7298, 0.831], ["O", 0.769, 0.1623, 0.693], ["O", 0.0679, 0.9911, 0.6905], ["O", 0.8584, 0.1395, 0.7513], ["Hf", 0.0305, 0.6585, 0.6663], ["O", 0.3114, 0.3359, 0.7465], ["O", 0.3034, 0.0035, 0.9113], ["Sc", 0.9743, 0.3379, 0.7776], ["O", 0.459, 0.2996, 0.9161], ["O", 0.3081, 0.7532, 0.7514], ["O", 0.444, 0.6421, 0.853], ["O", 0.9137, 0.7066, 0.6931], ["O", 0.3254, 0.1282, 0.9618], ["O", 0.127, 0.6252, 0.9088], ["Hf", 0.1618, 0.9852, 0.7758], ["Hf", 0.1439, 0.4647, 0.9343], ["O", 0.3286, 0.716, 0.8068], ["Hf", 0.8435, 0.0059, 0.7812], ["Hf", 0.7696, 0.5166, 0.7155], ["Hf", 0.2254, 0.4143, 0.7214], ["O", 0.1066, 0.2948, 0.6408], ["O", 0.4814, 0.5104, 0.6391], ["Hf", 0.5057, 0.8208, 0.9428], ["O", 0.9535, 0.6291, 0.8467], ["O", 0.512, 0.0142, 0.6387], ["Hf", 0.4295, 0.2683, 0.7301], ["O", 0.897, 0.6932, 0.6393], ["O", 0.5068, 0.6298, 0.7863], ["Sc", 0.306, 0.6524, 0.8812], ["O", 0.2745, 0.1569, 0.8008], ["O", 0.6694, 0.8416, 0.9632], ["O", 0.0025, 0.9945, 0.9628], ["O", 0.3233, 0.2037, 0.6408], ["Hf", 0.6311, 0.4887, 0.9279], ["O", 0.528, 0.1211, 0.8348], ["O", 0.3607, 0.1846, 0.863], ["O", 0.9382, 0.1815, 0.8069], ["Hf", 0.7243, 0.151, 0.8279], ["Hf", 0.8257, 0.4809, 0.8145], ["Sc", 0.4527, 0.2629, 0.8245], ["Hf", 0.7025, 0.9897, 0.7203], ["Hf", 0.3566, 0.5522, 0.815], ["O", 0.1167, 0.4712, 0.7461], ["Hf", 0.9587, 0.3269, 0.6672], ["O", 0.9063, 0.5265, 0.7438], ["O", 0.6635, 0.9763, 0.8028], ["O", 0.1937, 0.816, 0.6398], ["Sc", 0.34, 0.9132, 0.7269], ["O", 0.8147, 0.1163, 0.8608], ["O", 0.5567, 0.1038, 0.8979], ["Hf", 0.9438, 0.8584, 0.7234], ["O", 0.6031, 0.4232, 0.7462], ["O", 0.5251, 0.5045, 0.9598], ["O", 0.5352, 0.8501, 0.6885], ["O", 0.9806, 0.3421, 0.905], ["Hf", 0.6132, 0.6986, 0.8788], ["O", 0.1477, 0.8289, 0.9607], ["O", 0.2072, 0.7506, 0.692], ["O", 0.6221, 0.4271, 0.807], ["Hf", 0.1523, 0.1636, 0.6667], ["O", 0.6436, 0.3203, 0.9565], ["O", 0.148, 0.89, 0.847], ["Sc", 0.5007, 0.8273, 0.7745]]}, "definitions": "The barrier for holes is the channel's valence edge less the insulator's, and that for electrons is the insulator's conduction edge less the channel's. By our own rule, the glass's valence edge passes over one filled level for every 20 anions, which in oxides usually puts it 0.2 to 0.7 eV under the highest, and with nitrogen can put it further. Its conduction edge passes over up to as many empty levels that are spread over fewer than ten atoms.", "run_times": ["r²SCAN and HSE06 on the channel's crystal (4 atoms): 11 s on 16 vCPUs (Intel Xeon).", "melt, quench and vibrations of the glass with PET-MAD, 6 runs (87 atoms): 2,039 to 2,196 s each on 4 vCPUs (AMD EPYC).", "r²SCAN relaxation of the glass in the DFT code, 6 runs (87 atoms): 123 to 295 s each on 16 vCPUs (AMD EPYC, Intel Xeon).", "levels of the glass in the DFT code, once with HSE06 and twice with dielectric-dependent PBE0, 6 runs (87 atoms): 292 to 955 s each on 16 vCPUs (AMD EPYC, Intel Xeon).", "melt and quench of the insulator on the channel with PET-MAD, 10 runs (293 atoms): 838 to 5,181 s each on 16 vCPUs (AMD EPYC, Intel Xeon).", "r²SCAN relaxation of the stack in the DFT code, 10 runs (383 atoms): 419 to 1,387 s each on 16 vCPUs (AMD EPYC, Intel Xeon)."]}